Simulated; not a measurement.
{"formula": "Cu2NiGaS4", "space_group": "I-42m", "property": "electric field gradients and quadrupole couplings", "method": {"name": "r²SCAN", "program": "our DFT code", "known_error": "In our tests on 74 crystals, none a known magnet or with a U, 83 quadrupole couplings lay typically 10% from the measured ones, but small ones can be far off, and in four salts with nearly degenerate d orbitals Fe's Mössbauer splittings were mostly 1.6 to 3 times too large."}, "notes": ["The gradients are for atoms at rest. Vzz is the tensor's principal value of largest size. A coupling is the size of eQVzz/h, for the isotope's tabulated quadrupole moment Q (Stone, IAEA, INDC(NDS)-0833, 2021).", "The gradient at Ni is less sure than the known error says. In our repeats of gradients over 0.3 × 10²¹ V/m² that passed our other checks, our DFT code's and VASP's sizes differed by over a quarter at 17 of 48 sites of Ni and 12 of 44 of Ir, against 4% of all others.", "The remaining notes are on the crystal's structure and ground state.", "Without a U, r²SCAN can turn an insulating sulfide or selenide with moments into a metal, as r²SCAN did GaV₄S₈ in our tests, though most such metals had no gap in HSE06 either.", "r²SCAN can give a metal moments that are too large, or that the real one lacks, and can choose the wrong order."], "caution": "Some of these results are doubtful; see the notes after them.", "values": {"sites": {"Cu": {"Vzz_1e21_V_per_m2": 0.87, "asymmetry": 0.67, "isotope": "63Cu", "quadrupole_coupling_size_MHz": 4.65, "highest_NQR_line_MHz": 2.49}, "Ni": {"Vzz_1e21_V_per_m2": 4.64, "asymmetry": 0.66, "isotope": "61Ni", "quadrupole_coupling_size_MHz": 18.2, "highest_NQR_line_MHz": 9.72}, "Ga": {"Vzz_1e21_V_per_m2": 0.86, "asymmetry": 0.41, "isotope": "69Ga", "quadrupole_coupling_size_MHz": 3.55, "highest_NQR_line_MHz": 1.83}, "S": {"Vzz_1e21_V_per_m2": 5.11, "asymmetry": 0.33, "isotope": "33S", "quadrupole_coupling_size_MHz": 8.57, "highest_NQR_line_MHz": 4.36}}}, "structure": {"cell": {"a": 5.228, "c": 10.457}, "sites": [["Cu", "4d", 0, 0.5, 0.25], ["Ni", "2a", 0, 0, 0], ["Ga", "2b", 0, 0, 0.5], ["S", "8i", 0.245, 0.245, 0.1246]], "relaxed_in": "r²SCAN", "starting_structure": "a calculated one from the Alexandria database"}, "ground_state": {"method": "r²SCAN", "program": "our DFT code", "energy_above_hull_meV_per_atom": 27, "magnetic_order": "antiferromagnetic"}, "notes_on_the_results": {"notes": ["By Löwdin's projections, Cu's d orbitals hold 9.68 electrons, and dxy + dx²−y² − (dxz + dyz)/2 − dz² is +0.01, with z along the axis of Vzz. These counts move charge from anions to cations, so they compare only between sites with like neighbours, and to about 0.03 electron. A positive imbalance makes Vzz more positive, but uneven p orbitals, which aren't counted, often outweigh it.", "At Ni, Ga and S, a coarser mesh of k-points may change the gradient by up to a quarter, or by 0.04 × 10²¹ V/m² where it is small.", "The gradients are those of the magnetic state, whose order, uneven filling of the orbitals or slight distortion can give a site a gradient or an asymmetry that the structure's symmetry forbids. Where it makes a site's atoms differ, the largest is given. Vzz runs from +0.71 to +0.87 at Cu, from +0.80 to +0.86 at Ga and from +4.57 to +5.11 at S. An NQR line leaves out the hyperfine field of that order, which would split it.", "The remaining notes are on the crystal's structure and ground state.", "In its magnetic order, a distortion shifts atoms by up to 0.09 Å, which is averaged out in the structure that is given."]}, "run_times": {"this_property": ["Our DFT code, r²SCAN single point with electric field gradients, 2 runs (32 atoms, spin-polarised): 2.6 min (108 k-points) and 5.2 min (200 k-points) on 16 vCPUs (AMD EPYC).", "Our DFT code, r²SCAN single point (32 atoms, 256 k-points, spin-polarised): 6.2 min on 16 vCPUs (AMD EPYC).", "Together these used 3.7 vCPU-hours."]}}